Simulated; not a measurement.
{"formula": "SmPdSb2", "space_group": "P4/nmm", "property": "phonon-limited electrical resistivity", "method": {"name": "Harmonic phonons and their coupling to the electrons by linear response in r²SCAN, without spin–orbit coupling, and then the Boltzmann equation, whose result our own script scales to the converged plasma energy", "program": "our DFT code", "known_error": "In our tests it gave 0.35 to 1.6 times the measured resistivities of 37 compounds, and typically 0.85 times, but no crystal in those tests has 4f moments."}, "notes": ["The mesh of phonons stands for a supercell 13 Å wide. The electrons' smearing of 0.4 eV, with which the phonons were calculated, can hide a weak charge-density wave. For the sums over the Fermi surface, the phonons and their coupling were interpolated onto a much denser mesh.", "The resistivity that is given without an axis is the inverse of the conductivity's mean over directions, the mean free path is a mean too, and the plasma energy a root mean square.", "The 4f moments of Sm, which would scatter the carriers too, are left out.", "In our tests on 20 superconductors, λ in r²SCAN was typically 1.5 times the value inferred from experiment.", "The remaining notes are on the crystal's structure and ground state.", "Sm is calculated as trivalent, with its 4f electrons held in the core, so their moment and levels are left out. Its PAW file is pslibrary's, regenerated with an added f projector that was set by agreement with VASP.", "The ground state's values with spin–orbit coupling are our DFT code's without it, plus the changes that VASP finds in r²SCAN, since our DFT code can't add it with our PAW files that hold 4f electrons in the core."], "caution": "Some of these results are doubtful; see the notes after them.", "structure": {"origin_choice": 2, "cell": {"a": 4.451, "c": 9.792}, "sites": [["Sm", "2c", 0.25, 0.25, 0.2491], ["Pd", "2a", 0.75, 0.25, 0], ["Sb", "2b", 0.75, 0.25, 0.5], ["Sb", "2c", 0.25, 0.25, 0.8458]], "relaxed_in": "r²SCAN", "starting_structure": "a calculated one from the Materials Project"}, "values": {"resistivity_300K_microohm_cm": 53, "resistivity_by_axis_300K_microohm_cm": {"a": 40, "c": 140}, "resistivity_rise_300K_percent_per_K": 0.34, "resistivity_77K_microohm_cm": 11, "resistivity_of_8nm_wire_along_best_of_three_axes_300K_microohm_cm": 57, "current_weighted_mean_free_path_300K_nm": 3.9, "drude_lifetime_300K_fs": 5.1, "electronic_thermal_conductivity_by_wiedemann_franz_300K_W_per_m_K": 14, "plasma_energy_eV": 4.3, "plasma_energy_by_axis_eV": {"a": 4.9, "c": 2.5}, "root_mean_square_fermi_speed_1e6_m_per_s": 0.54, "states_of_both_spins_at_fermi_level_per_eV_per_atom": 0.57, "electron_phonon_coupling_lambda": 0.81, "transport_electron_phonon_coupling": 0.79, "phonon_energy_below_which_half_of_the_transport_coupling_lies_meV": 9.4, "phonon_energy_below_which_half_of_the_resistivity_at_77K_lies_meV": 8.5}, "ground_state": {"method": "r²SCAN", "program": "our DFT code", "energy_above_hull_meV_per_atom": 37, "magnetic_order_without_4f_moments": "none"}, "notes_on_the_results": {"notes": ["In μΩ cm, the resistivity is 1207 times the transport coupling, λ_tr, over the square of the plasma energy in eV, times 0.99 for how fully 300 K excites the phonons, and times 1.02 for the rest: the current favours the states that scatter least, and the bands change within kT of the Fermi level. The rise with temperature and the value at 77 K are by Ziman's formula, which at 77 K lay 10 to 80% above the full Boltzmann equation in our tests.", "The wire is a square one along a, the best of three directions at right angles, whose walls scatter every electron diffusely. Wires in other directions may differ: in our two tests on cubic metals, they gave up to 7% more in NiAl, and about twice as much in ReO₃.", "The mean free path isn't scaled to the converged plasma energy, and its convergence with the mesh for the Fermi surface wasn't checked. With an eighth of the points on the mesh for the Fermi surface, the resistivity comes out within 1%, and the wire's differs by under 1%. The full mesh's density of states is within 3% of the converged one. The phonons' own mesh wasn't refined. At q = (0, 0, 0.5), q = (0.5, 0, 0.5) and q = (0.5, 0.5, 0.5) in the reciprocal axes of the cell that is given, where a distortion would double the primitive cell, the phonons are merely interpolated, so an instability there could be missed."]}, "run_times": {"this_property": ["Our DFT code, r²SCAN single point, 2 runs (8 atoms): 6 s (75 k-points) and 12 s (486 k-points) on 4 vCPUs (AMD EPYC).", "Our DFT code, r²SCAN relaxation (8 atoms, 196 k-points, 3 steps): 13 s on 4 vCPUs (AMD EPYC).", "Our DFT code, r²SCAN DFPT electron–phonon coupling with its ground state, Boltzmann resistivity and Eliashberg equations (8 atoms, 216 k-points, 8-point q-mesh, 4,096-point fine k- and q-mesh): 30 min on 60 vCPUs (Intel Xeon).", "Together these used 30 vCPU-hours."]}}